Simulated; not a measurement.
{"formula": "K4Ru(NO2)6", "space_group": "R-3", "property": "lattice thermal conductivity", "of": {"temperature_K": 600}, "method": {"name": "the phonons' Boltzmann equation with three-phonon, four-phonon and isotope scattering, and wave-like tunnelling between branches, on forces from r²SCAN", "program": "The DFT code, phono3py 4.13 and FourPhonon 1.3, with our own scripts for the force constants", "known_error": "In our tests near 300 K, some in PBEsol, crystals that were too anharmonic for this method or had imaginary modes came out at 0.3 to 4 times the measured value."}, "notes": ["An element's sites are numbered in the order in which the structure lists them.", "Wavevectors q are in the reciprocal axes of the conventional cell.", "The remaining notes are on the crystal's structure and ground state.", "The gap in r²SCAN is typically 20 to 30% too narrow, by our tests."], "caution": "Some of these results are doubtful; see the notes after them.", "values": {"conductivity_W_per_m_K": null}, "structure": {"cell": {"a": 7.41, "c": 22.289}, "sites": [["K", "6c", 0, 0, 0.1908], ["K", "6c", 0, 0, 0.38], ["Ru", "3a", 0, 0, 0], ["N", "18f", 0.0764, 0.5436, 0.6123], ["O", "18f", 0.0272, 0.7623, 0.7139], ["O", "18f", 0.0218, 0.7501, 0.9028]], "relaxed_in": "r²SCAN", "starting_structure": "a measured one from the Crystallography Open Database"}, "ground_state": {"method": "r²SCAN", "program": "dft", "energy_above_hull_meV_per_atom": 97, "magnetic_order": "none"}, "notes_on_the_results": {"notes": ["The conductivity isn't settled, since the calculation gives its phonons a mean width of 55.2% of their frequencies, counting none as over 100%, which is too wide for the method, whose limit is 8%. That width may be the method's error, since the crystal has stiff bonds, with phonons up to 1398 cm⁻¹, and where such bonds swing, as in a molecular ion, this method can overstate four-phonon scattering. Without four-phonon scattering, whose calculated rates are unsure once they are so high, the mean width would be 7.2%. The fitted force constants give no imaginary phonon.", "The solution itself came to 0.82 W/(m K), as a mean over directions. That and the figures below may be far off, and count as no values. In our tests, crystals that were too anharmonic mostly came out at 0.4 to 0.9 times their measured conductivities, but CuI at 4 times. The force constants were fitted to the forces in 62 randomly displaced supercells, with Born charges found by perturbation theory with r²SCAN.", "By direction, the solution came to 0.85 W/(m K) in the plane of a and b, and 0.75 along c.", "The heat capacity is 2.31 MJ/(m³ K). In displacements as large as classical thermal motion's, the cubic forces are 21% of the harmonic ones. The strongest bonds set that figure, which says little of a loosely held atom. Over all the modes, most of which carry little heat, the phonons' widths are on average 55.2% of their frequencies, and would be 7.2% without four-phonon scattering. Four-phonon collisions make 53% of the scattering of those that carry the heat.", "Half of the heat is carried by phonons below 29 cm⁻¹, and nine tenths below 54, in a spectrum that reaches 1398 and whose widest gap runs from 839 to 1278. Half is carried by free paths of over 2.5 nm, in modes that hold 0.32% of the heat capacity. Half is carried by phonons that are faster than 2.1 km/s, and half by those that live longer than 0.75 ps. These medians follow whichever modes still carry the heat, so more scattering can raise them.", "By frequency, 15% of the heat is carried below 20 cm⁻¹, and from there, in steps of 10 cm⁻¹, the shares are 36, 16, 21, 4, 2, 0, 0 and 1%, with 5% above 100. By branch, counted from the lowest at each wavevector, the first 6 carry 34, 30, 30, 0, 0 and 0%, and the other 63 together 5%.", "These are the 8 modes with the largest shares of the heat on this mesh of 225 wavevectors, each with its number of equivalent wavevectors, its frequency, speed and lifetime, and their joint share: branch 3 at q = (0, 0, 1/3), ×2, 18 cm⁻¹, 3.6 km/s, 5.2 ps, 8.4%; branch 3 at q = (1/5, 0, 0), ×6, 38 cm⁻¹, 3.5 km/s, 0.74 ps, 8.3%; branch 1 at q = (1/5, 0, 0), ×6, 23 cm⁻¹, 2.1 km/s, 2.1 ps, 8.2%; branch 1 at q = (0, 1/5, 1/3), ×6, 25 cm⁻¹, 2.2 km/s, 1.7 ps, 6.0%; branch 2 at q = (1/5, 0, 0), ×6, 25 cm⁻¹, 2.3 km/s, 1.2 ps, 5.8%; branch 2 at q = (1/5, 0, 1/3), ×6, 24 cm⁻¹, 2.0 km/s, 1.6 ps, 4.9%; branch 3 at q = (0, 1/5, 1/3), ×6, 40 cm⁻¹, 3.2 km/s, 0.56 ps, 4.3%; branch 1 at q = (1/5, 0, 1/3), ×6, 24 cm⁻¹, 1.9 km/s, 1.3 ps, 3.7%. The modes nearest Γ also stand for the longer waves that the mesh misses, so their shares, and those of the lowest frequencies, depend on the mesh. The four-phonon rates are sampled at random, so the lifetime and share of a mode that is scattered mostly that way can be far off.", "It would be 19% higher without four-phonon scattering, the same with one isotope of each element, and the same by relaxation times. Tunnelling between modes gives 91% of it, or 0.74 W/(m K), which is left out of the shares of the heat above. In grains of 100 nm, whose walls scatter every phonon, it is 0.81 W/(m K), or 99% as much. That includes 0.74 W/(m K) of tunnelling, which was calculated again with the walls' scattering added to the modes' widths. Of the heat in those grains, tunnelling aside, half is carried below 29 cm⁻¹ and nine tenths below 56, and the lowest three branches carry 94%. With tunnelling, the conductivity within such a grain is 0.85 W/(m K) along a, 0.85 along b and 0.75 along c. Tunnelling isn't calculated again for the mean values without four-phonon scattering and with one isotope of each element, but is held at 0.74 W/(m K).", "By the fitted force constants, the lowest optical mode at Γ is 70 cm⁻¹, with 49% of its kinetic energy on K (43% on K2) and 48% on O (24% on O2 and 24% on O1); and the lowest mode of the waves that double the cell, at q = (0, 0, 3/2), is 34 cm⁻¹, moving the atoms mostly perpendicular to c, with 36% of its kinetic energy on O (24% on O1 and 12% on O2), 32% on K (28% on K2), 18% on Ru and 14% on N. Under 40 cm⁻¹ the fit can be off by tens of cm⁻¹, and can hide a weak instability. A mode can be low because its atoms are heavy, so these shares needn't show which atom is held most loosely.", "At 600 K its phonons are strongly damped. Heat then also shifts their frequencies, which is left out, and can change the value by a third or more. The widths and the four-phonon share may be too high, and the conductivity too low, since the crystal has stiff bonds, with phonons up to 1398 cm⁻¹, and where such bonds swing, as in a molecular ion, this method can overstate four-phonon scattering.", "A separate calculation of its harmonic spectrum, by frozen waves, found no imaginary mode at its own wavevectors."]}, "run_times": {"this_property": ["Drawing of randomly displaced supercells: 2 s on 4 vCPUs (AMD EPYC).", "r²SCAN single point, 66 runs: from 7 s (69 atoms, 4 k-points) to 23 s (115 atoms, 4 k-points) on 16 vCPUs (AMD EPYC), summing to 12 min.", "r²SCAN DFPT permittivity and Born charges with their ground state (23 atoms, 50 k-points, further k-points of its own for the field's response): 20 s on 16 vCPUs (AMD EPYC).", "phono3py and FourPhonon, phonon Boltzmann transport with three-phonon scattering and randomly sampled four-phonon processes, after a fit of force constants to given forces (23 atoms, 225 three-phonon q-points): 4.0 min on 16 vCPUs (AMD EPYC).", "Together these used 4.4 vCPU-hours."]}}